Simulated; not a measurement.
{"formula": "Ba2CoReO6", "space_group": "Fm-3m", "property": "lattice thermal conductivity", "of": {"temperature_K": 300}, "method": {"name": "the phonons' Boltzmann equation with three-phonon, four-phonon and isotope scattering but none by spins, and wave-like tunnelling between branches, on forces from r²SCAN+U", "program": "The DFT code, phono3py 4.13 and FourPhonon 1.3, with our own scripts for the force constants", "known_error": "Our test against measurement left out runs that failed such a check."}, "notes": ["The crystal is taken as perfectly ordered, and any mixing of its elements on one kind of site, as in a solid solution, would usually lower the conductivity, and greatly if their masses differ widely.", "Wavevectors q are in the reciprocal axes of the conventional cell.", "The values leave out spin–orbit coupling.", "The remaining notes are on the crystal's structure and ground state.", "The magnetic orders were compared without spin–orbit coupling, which is strong on Re, and can change which is lowest.", "r²SCAN+U can choose the wrong magnetic order, or give one to a crystal that really has none."], "caution": "Some of these results are doubtful; see the notes after them.", "values": {"conductivity_W_per_m_K": null}, "structure": {"cell": {"a": 8.095}, "sites": [["Ba", "8c", 0.25, 0.25, 0.25], ["Co", "4a", 0, 0, 0], ["Re", "4b", 0.5, 0.5, 0.5], ["O", "24e", 0.2625, 0, 0]], "relaxed_in": "r²SCAN+U (U = 2.3 eV on Co)", "starting_structure": "a calculated one from the Materials Project"}, "ground_state": {"method": "r²SCAN+U", "program": "dft", "energy_above_hull_meV_per_atom": 12, "magnetic_order": "ferrimagnetic"}, "notes_on_the_results": {"notes": ["Those differ slightly, which adds to the error of any difference between the runs, and can by itself fail a check.", "The conductivity isn't settled, since the fitted force constants miss the cubic forces by 38.4%, where the limit is 25%. That is a failure of the fit, which in a magnet or a metal can come of the electrons changing their state as the atoms move.", "The solution itself came to 6.13 W/(m K), as a mean over directions. That and the figures below may be far off, and count as no values. The force constants were fitted to the forces in 50 randomly displaced supercells, without the long-range forces of Born charges, for which the crystal's gap in r²SCAN+U is too narrow.", "The forces are those of the ferrimagnetic state that was calculated, at 0 K. Its spins or orbitals then have less symmetry than the crystal, so the fit averages the force constants over their domains, and misses the harmonic forces by 7.4%. Heat that the spins carry is left out, and so is their scattering of phonons. That scattering would lower the lattice's part, above all where the spins are disordered. In our test at 300 K, MnF₂, MnO and MnTe, and NiO and Fe₂O₃ with a U, came out at 0.7 to 1.4 times their measured conductivities, but Cr₂O₃ at 3.4 times.", "The heat capacity is 2.61 MJ/(m³ K). In displacements as large as classical thermal motion's, the cubic forces are 16% of the harmonic ones. The strongest bonds set that figure, which says little of a loosely held atom. Over all the modes, most of which carry little heat, the phonons' widths are on average 2.4% of their frequencies. Four-phonon collisions make 7% of the scattering of those that carry the heat.", "Half of the heat is carried by phonons below 65 cm⁻¹, and nine tenths below 356, in a spectrum that reaches 756. Half is carried by free paths of over 35 nm, in modes that hold 0.99% of the heat capacity. Half is carried by phonons that are faster than 2.9 km/s, and half by those that live longer than 11 ps. These medians follow whichever modes still carry the heat, so more scattering can raise them.", "By frequency, in steps of 50 cm⁻¹ from zero, the shares of the heat are 39, 36, 8, 4, 1, 1, 1, 2, 3 and 3%, with 3% above 500. By branch, counted from the lowest at each wavevector, the first 6 carry 21, 25, 29, 1, 1 and 1%, and the other 24 together 21%.", "These are the 8 modes with the largest shares of the heat on this mesh of 729 wavevectors, each with its number of equivalent wavevectors, its frequency, speed and lifetime, and their joint share: branch 3 at q = (1/9, 1/9, 1/9), ×8, 45 cm⁻¹, 5.4 km/s, 32 ps, 9.7%; branch 2 at q = (2/9, 0, 0), ×6, 31 cm⁻¹, 3.2 km/s, 64 ps, 4.9%; branch 1 at q = (2/9, 0, 0), ×6, 31 cm⁻¹, 3.2 km/s, 64 ps, 4.9%; branch 3 at q = (1/3, 1/9, 1/9), ×24, 76 cm⁻¹, 4.3 km/s, 10 ps, 4.4%; branch 3 at q = (2/9, 2/9, 0), ×12, 68 cm⁻¹, 4.6 km/s, 15 ps, 4.0%; branch 2 at q = (1/3, 1/9, 1/9), ×24, 47 cm⁻¹, 2.9 km/s, 20 ps, 3.6%; branch 3 at q = (2/9, 0, 0), ×6, 45 cm⁻¹, 4.7 km/s, 20 ps, 3.4%; branch 2 at q = (2/9, 2/9, 0), ×12, 42 cm⁻¹, 3.0 km/s, 25 ps, 2.9%. The modes nearest Γ also stand for the longer waves that the mesh misses, so their shares, and those of the lowest frequencies, depend on the mesh.", "It would be 8% higher without four-phonon scattering, the same with one isotope of each element, and the same by relaxation times. Tunnelling between modes gives 5% of it, or 0.31 W/(m K), which is left out of the shares of the heat above. Our own correction for the longest sound waves, which phono3py's mesh samples poorly, gives 13% of the conductivity. In grains of 100 nm, whose walls scatter every phonon, it is 4.26 W/(m K), or 69% as much. That includes 0.31 W/(m K) of tunnelling, which was calculated again with the walls' scattering added to the modes' widths. Of the heat in those grains, tunnelling aside, half is carried below 76 cm⁻¹ and nine tenths below 418, and the lowest three branches carry 65%. Tunnelling isn't calculated again for the mean values without four-phonon scattering and with one isotope of each element, but is held at 0.31 W/(m K).", "By the fitted force constants, the lowest optical mode at Γ is 125 cm⁻¹, with 100% of its kinetic energy on Ba; and the lowest mode of the waves that double the cell, at L, is 76 cm⁻¹, moving the atoms mostly across the wavevector, with 52% of its kinetic energy on Ba, 35% on Re and 13% on O. A mode can be low because its atoms are heavy, so these shares needn't show which atom is held most loosely.", "A separate calculation of its harmonic spectrum, by frozen waves, found no imaginary mode at its own wavevectors.", "The remaining notes are on the crystal's structure and ground state.", "The lowest calculated mixture of competing phases rests on the fitted energy of Co, with which that metal's compounds are usually off by 0.1 eV for each of its atoms, and seldom by over 0.3. Alloys and other metal-rich compounds of Co are left out in r²SCAN+U, and one of them might lower the mixture.", "The crystal has moments on Re, which has no U, and in our tests on such compounds so narrow a gap in r²SCAN+U was typically a seventh of HSE06's."]}, "run_times": {"this_property": ["Drawing of randomly displaced supercells: 1 s on 4 vCPUs (Intel Xeon).", "r²SCAN+U single point, 2 runs (50 atoms, 25 k-points, spin-polarised): 34 to 42 min each on 16 vCPUs (AMD EPYC).", "r²SCAN+U single point, 2 runs (50 atoms, 50 k-points, spin-polarised): 26 to 29 min each on 32 vCPUs.", "r²SCAN+U single point, 51 runs (spin-polarised): from 43 s (30 atoms, 50 k-points) to 20 min (50 atoms, 72 k-points) on 16 vCPUs (AMD EPYC), summing to 2.1 h.", "r²SCAN+U single point, with its SCF unconverged, 3 runs (50 atoms, spin-polarised): from 11 min (30 k-points) to 18 min (50 k-points) on 16 vCPUs (AMD EPYC), summing to 44 min.", "r²SCAN+U single point, unfinished (50 atoms, 30 k-points, spin-polarised): 5.0 h on 16 vCPUs (AMD EPYC).", "phono3py and FourPhonon, phonon Boltzmann transport with three-phonon scattering and randomly sampled four-phonon processes, after a fit of force constants to given forces (10 atoms, 729 three-phonon q-points): 56 s on 16 vCPUs (AMD EPYC).", "Together these used 175 vCPU-hours."]}}